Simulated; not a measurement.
{"formula": "Tb3ONSe2", "space_group": "C2/m", "property": "effective masses", "method": {"name": "r²SCAN without spin–orbit coupling or phonons, as the bare bands' conductivity masses, averaged over each edge's carriers at 300 K", "program": "Our DFT code and BoltzTraP2 26.3.1", "known_error": "We have no test with 4f electrons in the core, and in our tests against HSE06 with spin–orbit coupling, r²SCAN's mean masses were 8% off for the electrons of 12 semiconductors and 13% off for the holes of nine, which were mostly too light."}, "notes": ["A carrier's mass is the harmonic mean over directions.", "The distance to the next band is the least at one k-point, among the states within 0.1 eV of the edge.", "Real 4f levels, which are left out, can lie within the gap, and then take the place of a band edge.", "Coordinates of k are in the reciprocal axes of the conventional cell.", "The remaining notes are on the crystal's structure and ground state.", "Tb is calculated as trivalent, with its 4f electrons held in the core, so their moment and levels are left out. Its PAW file is pslibrary's, regenerated with an added f projector that was set by agreement with VASP.", "Tb's filled 4f level can really lie above the anions' bands, and narrow the gap greatly.", "The gap in r²SCAN is usually too narrow, unless a real 4f level lies inside it."], "caution": "Some of these results are doubtful; see the notes after them.", "structure": {"cell": {"a": 15.548, "b": 3.914, "c": 9.753, "beta": 98.17}, "sites": [["Tb", "4i", 0.0476, 0, 0.2586], ["Tb", "4i", 0.1943, 0, 0.675], ["Tb", "4i", 0.3926, 0, 0.0555], ["O", "4i", 0.4627, 0, 0.8623], ["N", "4i", 0.0952, 0, 0.811], ["Se", "4i", 0.2141, 0, 0.1497], ["Se", "4i", 0.3702, 0, 0.5289]], "relaxed_in": "r²SCAN", "starting_structure": "a calculated one from the Materials Project"}, "values": {"electron_mass_mₑ": 0.98, "electron_masses_by_direction_mₑ": {"along b": 0.4, "at 22° from c": 3.1, "at 4° from [101]": 5.0}, "electron_density_of_states_mass_mₑ": 1.8, "effective_density_of_conduction_states_at_300_K_per_cm3": 5.9e+19, "conduction_bottom_at": "zone-boundary point k = (1, 0, 0)", "distance_to_the_next_conduction_band_eV": 0.06, "hole_mass_mₑ": 1.2, "hole_masses_by_direction_mₑ": {"at 16° from a": 0.86, "along b": 0.93, "at 16° from the normal to the ab plane": 3.1}, "hole_density_of_states_mass_mₑ": 2.0, "effective_density_of_valence_states_at_300_K_per_cm3": 7e+19, "valence_top_at": "zone-boundary point k = (0, 0, 0.5)", "distance_to_the_next_valence_band_eV": 0.0}, "ground_state": {"method": "r²SCAN", "program": "our DFT code", "energy_above_hull_meV_per_atom": 2, "magnetic_order_without_4f_moments": "none"}, "notes_on_the_results": {"notes": ["HSE06 puts the valence top at zone-boundary point k = (1, 0, 0), so the holes' masses may differ from these."]}, "run_times": {"this_property": ["Our DFT code, r²SCAN single point with band energies, 5 runs (14 atoms, 36 k-points): from 12 s (bands at 64 k-points) to 22 s (bands at 320 k-points) on 16 vCPUs (AMD EPYC), summing to 89 s.", "Our DFT code, r²SCAN single point with band energies (14 atoms, 36 k-points, bands at 21 k-points): 20 s on 4 vCPUs (AMD EPYC).", "BoltzTraP2, band interpolation and Boltzmann transport (14 atoms, 6 bands, 589 irreducible k-points): 31 s on 4 vCPUs (AMD EPYC).", "Together these used 27 vCPU-minutes."]}}